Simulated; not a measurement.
{"formula": "LaYAu2", "space_group": "Amm2", "property": "electric field gradients and quadrupole couplings", "method": {"name": "r²SCAN", "program": "dft", "known_error": "These runs use's own PAW data, which differ from the ground state's."}, "notes": ["The gradients are for atoms at rest. Vzz is the tensor's principal value of largest size. A coupling is the size of eQVzz/h, for the isotope's tabulated quadrupole moment Q (Stone, IAEA, INDC(NDS)-0833, 2021). A site's number counts its element's sites in the structure's order.", "Spin–orbit coupling is left out, which can move the gradients at and beside Au. In our tests it moved some heavy elements' by next to nothing, and Bi's in Bi₂Se₃ by over half."], "caution": "Some of these results are doubtful; see the notes after them.", "structure": {"cell": {"a": 4.718, "b": 3.881, "c": 11.249}, "sites": [["La", "2a", 0, 0, 0], ["Y", "2b", 0.5, 0, 0.2735], ["Au", "2a", 0, 0, 0.7263], ["Au", "2b", 0.5, 0, 0.5505]], "relaxed_in": "r²SCAN", "starting_structure": "a calculated one from the Open Quantum Materials Database"}, "values": {"sites": {"La": {"Vzz_1e21_V_per_m2": 3.86, "asymmetry": 0.56, "isotope": "139La", "quadrupole_coupling_size_MHz": 19.2, "highest_NQR_line_MHz": 3.99}, "Y": {"Vzz_1e21_V_per_m2": -1.43, "asymmetry": 0.49}, "Au1": {"Vzz_1e21_V_per_m2": -15.8, "asymmetry": 0.35, "Vzz_axis": "along a", "isotope": "197Au", "quadrupole_coupling_size_MHz": 210, "highest_NQR_line_MHz": 107}, "Au2": {"Vzz_1e21_V_per_m2": 27.2, "asymmetry": 0.95, "Vzz_axis": "along b", "isotope": "197Au", "quadrupole_coupling_size_MHz": 360, "highest_NQR_line_MHz": 205}}}, "ground_state": {"method": "r²SCAN", "program": "dft", "energy_above_hull_meV_per_atom": 20, "magnetic_order": "none"}, "notes_on_the_results": {"notes": ["By Löwdin's projections in the DFT code, Au1's d orbitals hold 9.57 electrons, and dxy + dx²−y² − (dxz + dyz)/2 − dz² is 0.00, with z along the axis of Vzz; Au2's d orbitals hold 9.56 electrons, and dxy + dx²−y² − (dxz + dyz)/2 − dz² is −0.01, with z along the axis of Vzz. These counts move charge from anions to cations, so they compare only between sites with like neighbours, and to about 0.03 electron. A positive imbalance makes Vzz more positive, but uneven p orbitals, which aren't counted, often outweigh it.", "The gradient at Au1 and Au2 is less sure than the known error says. Those of linear gold(I) were 11 to 38% too small, and those of square-planar gold(III) up to 1.9 mm/s off, most of all where the measured one is near zero.", "At La and Y, a coarser mesh of k-points may change the gradient by up to a quarter, or by 0.04 × 10²¹ V/m² where it is small.", "Where the asymmetry is near 1, Vzz's sign and axis say little."]}, "run_times": {"this_property": ["r²SCAN single point with electric field gradients (4 atoms, 9,600 k-points): 94 s on 16 vCPUs (Intel Xeon).", "r²SCAN single point with electric field gradients on a coarser k-mesh as a check (4 atoms, 3,900 k-points): 2.4 min on 4 vCPUs (Intel Xeon).", "r²SCAN single point (4 atoms, 1,920 k-points): 55 s on 4 vCPUs (AMD EPYC).", "Together these used 38 vCPU-minutes."]}}